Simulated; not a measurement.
{"subject": "A step of wet etching: the Zr–O bond of Zr(OH)₃–OZr(OH)₃, attacked in water by HCl, with 3 further water molecules", "context": "The cluster is a free molecule that stands for one site of ZrO₂, with no lattice to hold it. A metal starts with at most four neighbours here, fewer than it has in many solids, and so may react far more easily than its film. Its levels include its uptake of water, which is taken to be fast, so they aren't like for like with a nonmetal's. It can take up only the case's own few waters, which it shares with any second metal, so it may still have too few. The etchant is met in hydrochloric acid and the SC-2 clean. Clusters and etchants are crossed systematically, so this needn't be a workable etch, and one step's rate isn't a film's etch rate.", "cluster_smiles": "[OH][Zr]([OH])([OH])[O:2][Zr:1]([OH])([OH])[OH]", "etchant_smiles": "[ClH:3]", "numbered_atoms": "1 is the centre, 2 leaves it, and 3 or an atom like it attacks. Protons on N, O, S and halogens are free to move, so the names are of the starting forms.", "total_charge": 0, "method": {"search": "A learned potential (OrbMol-v2), with a correction for the solvent that we fitted to DFT, searched at random for the complexes, intermediates and saddles, with protons passing directly or by way of the other molecules. It kept only paths on which the named etchant breaks the named bond, though a water may bind the centre too, and which leave the cluster's other bonds whole. So an attack by another of the molecules, on another bond or on a capping group may be faster. It also left out structures with a further bridge to a metal, which can be much lower. Most of that search ran on a quicker network that we taught to copy the potential, which then refined the lowest. A second search tried more of the waters on each metal, and other ways of sharing them and their protons, at the minima and saddles of the likelier paths, and a third did so again at those that then seemed to decide the barrier. DFT converged those that seemed clearly lower, and ωB97M-V chose among them. B3LYP-D4 binds each of a metal's ligands about 10 kJ/mol more weakly than ωB97M-V. That, and its liking for H₃O⁺, were then allowed for in choosing those forms, the paths and the side wells. All structures are closed shells, so no path by way of radicals, or of the solid's own electrons and holes, was searched.", "structures_and_vibrations": "B3LYP-D4 in PySCF, in a C-PCM continuum of water with SMD's radii (but at least 2 Å for metals), then converged the lowest candidates, followed each saddle downhill to both its ends by relaxations in short steps, and gave the vibrations, by differences of its forces. Its basis is def2-SVP on H to F, and def2-TZVP on heavier atoms without the main groups' f functions, with diffuse functions on N, chalcogens and halogens. Every structure, vibration and energy here is from DFT or beyond. ", "energies": "Final energies are single points by PySCF, in the def2-TZVPD basis with density fitting, in SMD's continuum of water at 25 °C, with SMD18's radii for Br and I and at least 2 Å for each metal. Elements past Kr have def2's scalar-relativistic core potentials, and there is no other relativity, no spin–orbit coupling and no counterpoise correction. The second continuum is C-PCM, with 1.2 times the van der Waals radii (1.32 Å for H, and at least 2.4 Å for metals) and no surface tensions. The values in a vacuum are on the same structures. There most ions with two or more negative charges don't bind their last electrons, which only the basis holds in. CCSD(T) is a composite estimate of its basis limit in a vacuum, with ωB97M-V's solvation energy added: Hartree–Fock in quadruple zeta, MP2's correlation extrapolated from triple and quadruple zeta (both by PySCF), and Psi4's DLPNO-CCSD(T) less its local MP2 in triple zeta, with its normal cut-offs, but for a tight one on pairs and looser ones on triples. The bases are jun-cc-pV(n+d)Z for H, B to F and Al to Cl, cc-pwCVnZ for the d block, and aug-cc-pwCVnZ less its highest diffuse shell for the heavier p block, with core potentials from Cu on. The d block's outer cores and the heavier p block's d shells are correlated, and other cores are frozen. On 14 small reactions of ours, the local approximation was 0.014 eV (0.6% of their mean size) from canonical CCSD(T) on average, and at most 0.04 eV (3%), and bound every complex a little too weakly.", "charges_and_bond_orders": "Charges, Wiberg's bond orders (both in intrinsic atomic orbitals) and frontier levels are ωB97M-V's in SMD. Atoms are numbered by their lines in that point's own structure, and angles are in degrees.", "free_energies": "A free energy adds to each method's energy the zero-point and thermal terms of a rigid rotor and harmonic oscillator, with Grimme's free-rotor entropy for soft modes, at 1 mol/L. Each state is the lowest arrangement that was found for it, with no symmetry number or entropy of conformers, so values are for one bond. Changes of conformer and of hydrogen bonds, the moves of protons away from an intermediate's centre or within the reactants' and products' complexes, and a metal's uptake of water are all taken to be fast.", "barriers_and_rates": "The barrier is the largest rise in free energy along the path, from the separate reactants, their complex, or any intermediate that is reached before that rise's top. B3LYP-D4, with estimated thermal terms, judges which minima off the path are so reached. But where such a minimum seemed deep enough to raise the barrier, and its way in lay within about 30 kJ/mol of that top, ωB97M-V at 25 °C settles it for all methods. Every method's barrier is along the path that is lowest by ωB97M-V, which needn't be its own lowest. Rates are Eyring's, with no tunnelling or recrossing. The continuum is that of pure water at 25 °C at every temperature, which is a rough stand-in for a hot or concentrated bath, and its own entropy is counted in the energy. Bringing molecules together costs a gas's entropy here, so a barrier from the separate reactants probably grows too fast with temperature, by roughly 15 kJ/mol in 100 K, and these rates give no reliable activation energy."}, "known_errors": "These calculations missed their check against measurements, in every method. On 31 measured rates of molecules in water, ωB97M-V's barriers are 13 kJ/mol (17%) off on average, which is over a hundredfold in rate. It orders 49 of 53 clearly different pairs of molecules' rates rightly, but its differences are about as far off as the measured ones are large. Against 19 etch rates of Si, Ge and their compounds, each taken as one site's barrier, it's 27 kJ/mol (30%) off, and orders only 16 of 21 clear pairs rightly, so it doesn't predict selectivities. Its 22 activation energies are 30 kJ/mol (51%) too low on average. No molecule tested an oxidation, fluoride's attack on Si, or any bond of Si or Ge but Si–O, and nothing tested HfO₂, ZrO₂, a low-k film or any III–V compound but AlN. For metals, ωB97M-V's barriers are 15 kJ/mol (29%) too low on average for eight exchanges on dissolved Al and Ga. Against nine etch rates of metals' oxides they are 44 (54%) too low, and order only 8 of 14 clear pairs rightly. In our own tests, three new searches in place of the one, with an earlier and less thorough way of following them up, moved 102 barriers by 4 kJ/mol (6%) on average, 13 of them by over 10, and by at most 26. Converging and vibrating the structures again in a triple-zeta basis on every atom moved 21 smaller cases' barriers by 1.2 kJ/mol (1.4%) on average, and by at most 4. The forces leave out the grid's response. Adding it, on a finer grid, moved 34 structures' free energies by 0.3 kJ/mol on average (0.4% of a typical barrier), and by at most 3.", "separate_reactants": {"about": "The zero of every level is the cluster alone at 1 mol/L, and the etchant together with its waters at 1 mol/L, each in the continuum. That leaves out the coming together of Cl⁻ and H₃O⁺ from a dilute bath, whose free energy is +22 kJ/mol by ωB97M-V at 1 mol/L, from three waters round each. Its metal has taken up no more water there, so the other levels include any that it then binds.", "cluster": {"centre": "Zr6", "centre's_charge": 1.84, "centre's_neighbours": [{"atoms": "Zr6–O5", "group": "O(Zr), which leaves", "length_ang": 1.965, "bond_order": 0.93, "charge": -0.84, "hydrogen_bonds_accepted": 0}, {"atoms": "Zr6–O7", "group": "OH", "length_ang": 2.01, "bond_order": 0.8, "charge": -0.86, "hydrogen_bonds_accepted": 1, "angle_from_the_leaving_atom": 103}, {"atoms": "Zr6–O8", "group": "OH", "length_ang": 1.994, "bond_order": 0.86, "charge": -0.87, "hydrogen_bonds_accepted": 0, "angle_from_the_leaving_atom": 111}, {"atoms": "Zr6–O9", "group": "OH", "length_ang": 1.986, "bond_order": 0.89, "charge": -0.86, "hydrogen_bonds_accepted": 0, "angle_from_the_leaving_atom": 114}], "highest_filled_eV": -10.892, "lowest_empty_eV": 0.507}, "etchant_with_its_waters": {"molecules": "Cl⁻ + H₃O⁺ + 2 H₂O", "highest_filled_eV": -9.665}}, "mechanism": "binding first: the metal takes a new group, beside its waters or in place of one, and the bond breaks afterwards", "lowest_path_found": [{"point": "the reactants' complex", "molecules": "Zr₂H₁₃O₁₀⁺ + Cl⁻", "free_energy_at_25_C_kJ_per_mol": {"ωB97M-V": -104.7, "PBE0-D3(BJ)": -79.0, "r²SCAN-D4": -92.2, "LC-ωPBE-D3(BJ)": -96.2, "ωB97M-V in C-PCM": -138.1}, "energy_without_thermal_terms_by_ωB97M-V_kJ_per_mol": -178.9, "centre": "Zr6", "centre's_charge": 1.78, "centre's_neighbours": [{"atoms": "Zr6–O5", "group": "O(Zr), which leaves", "length_ang": 1.974, "bond_order": 0.93, "charge": -0.8, "hydrogen_bonds_accepted": 0}, {"atoms": "Zr6–O7", "group": "OH", "length_ang": 2.001, "bond_order": 0.85, "charge": -0.86, "hydrogen_bonds_accepted": 0, "angle_from_the_leaving_atom": 103}, {"atoms": "Zr6–O8", "group": "OH", "length_ang": 2.035, "bond_order": 0.73, "charge": -0.85, "hydrogen_bonds_accepted": 1, "angle_from_the_leaving_atom": 93}, {"atoms": "Zr6–O9", "group": "OH₂", "length_ang": 2.365, "bond_order": 0.26, "charge": -0.71, "hydrogen_bonds_accepted": 0, "angle_from_the_leaving_atom": 174}, {"atoms": "Zr6–O13", "group": "OH", "length_ang": 2.037, "bond_order": 0.73, "charge": -0.86, "hydrogen_bonds_accepted": 1, "angle_from_the_leaving_atom": 93}]}, {"point": "saddle 1", "what": "Between the two ends of its descents, Zr6–Cl10 forms.", "unstable_mode_per_cm": "64i", "that_mode_mostly_changes": ["Zr6–Cl10"], "free_energy_at_25_C_kJ_per_mol": {"ωB97M-V": -94.1, "PBE0-D3(BJ)": -62.8, "r²SCAN-D4": -76.9, "LC-ωPBE-D3(BJ)": -87.7, "ωB97M-V in C-PCM": -121.5}, "energy_without_thermal_terms_by_ωB97M-V_kJ_per_mol": -160.6, "centre": "Zr6", "centre's_charge": 1.76, "centre's_neighbours": [{"atoms": "Zr6–O5", "group": "OH(Zr), which leaves", "length_ang": 2.134, "bond_order": 0.51, "charge": -0.82, "hydrogen_bonds_accepted": 0}, {"atoms": "Zr6–O7", "group": "OH", "length_ang": 2.001, "bond_order": 0.85, "charge": -0.87, "hydrogen_bonds_accepted": 0, "angle_from_the_leaving_atom": 135}, {"atoms": "Zr6–O8", "group": "OH", "length_ang": 1.987, "bond_order": 0.9, "charge": -0.84, "hydrogen_bonds_accepted": 0, "angle_from_the_leaving_atom": 114}, {"atoms": "Zr6–O9", "group": "OH₂", "length_ang": 2.304, "bond_order": 0.32, "charge": -0.73, "hydrogen_bonds_accepted": 0, "angle_from_the_leaving_atom": 79}, {"atoms": "Zr6–Cl10", "group": "Cl", "length_ang": 3.336, "bond_order": 0.13, "charge": -0.71, "hydrogen_bonds_accepted": 2, "angle_from_the_leaving_atom": 77}, {"atoms": "Zr6–O13", "group": "OH", "length_ang": 2.006, "bond_order": 0.85, "charge": -0.87, "hydrogen_bonds_accepted": 0, "angle_from_the_leaving_atom": 92}], "other_imaginary_modes_counted_as_real_per_cm": ["32i"]}, {"point": "intermediate 1", "what": "an intermediate with the bond whole, and a new group other than water on the metal", "molecules": "Zr₂H₁₃O₁₀Cl", "free_energy_at_25_C_kJ_per_mol": {"ωB97M-V": -124.1, "PBE0-D3(BJ)": -89.2, "r²SCAN-D4": -104.7, "LC-ωPBE-D3(BJ)": -119.1, "ωB97M-V in C-PCM": -171.7}, "energy_without_thermal_terms_by_ωB97M-V_kJ_per_mol": -188.7, "centre": "Zr6", "centre's_charge": 1.65, "centre's_neighbours": [{"atoms": "Zr6–O5", "group": "OH(Zr), which leaves", "length_ang": 2.172, "bond_order": 0.47, "charge": -0.82, "hydrogen_bonds_accepted": 0}, {"atoms": "Zr6–O7", "group": "OH₂", "length_ang": 2.353, "bond_order": 0.28, "charge": -0.71, "hydrogen_bonds_accepted": 0, "angle_from_the_leaving_atom": 81}, {"atoms": "Zr6–O8", "group": "OH", "length_ang": 1.983, "bond_order": 0.93, "charge": -0.82, "hydrogen_bonds_accepted": 0, "angle_from_the_leaving_atom": 163}, {"atoms": "Zr6–O9", "group": "OH", "length_ang": 2.055, "bond_order": 0.68, "charge": -0.84, "hydrogen_bonds_accepted": 1, "angle_from_the_leaving_atom": 89}, {"atoms": "Zr6–Cl10", "group": "Cl", "length_ang": 2.599, "bond_order": 0.56, "charge": -0.62, "hydrogen_bonds_accepted": 0, "angle_from_the_leaving_atom": 81}, {"atoms": "Zr6–O13", "group": "OH", "length_ang": 2.018, "bond_order": 0.79, "charge": -0.81, "hydrogen_bonds_accepted": 1, "angle_from_the_leaving_atom": 91}]}, {"point": "saddle 2", "what": "Between the two ends of its descents, Zr6–O5 breaks.", "unstable_mode_per_cm": "101i", "that_mode_mostly_changes": ["O5–Zr6"], "free_energy_at_25_C_kJ_per_mol": {"ωB97M-V": -73.7, "PBE0-D3(BJ)": -48.3, "r²SCAN-D4": -63.0, "LC-ωPBE-D3(BJ)": -70.6, "ωB97M-V in C-PCM": -115.9}, "energy_without_thermal_terms_by_ωB97M-V_kJ_per_mol": -137.3, "centre": "Zr6", "centre's_charge": 1.68, "centre's_neighbours": [{"atoms": "Zr6–O5", "group": "OH(Zr), which leaves", "length_ang": 3.163, "bond_order": 0.06, "charge": -0.82, "hydrogen_bonds_accepted": 1}, {"atoms": "Zr6–O7", "group": "OH", "length_ang": 1.981, "bond_order": 0.93, "charge": -0.83, "hydrogen_bonds_accepted": 0, "angle_from_the_leaving_atom": 166}, {"atoms": "Zr6–O8", "group": "OH", "length_ang": 1.999, "bond_order": 0.87, "charge": -0.87, "hydrogen_bonds_accepted": 0, "angle_from_the_leaving_atom": 61}, {"atoms": "Zr6–O9", "group": "OH", "length_ang": 2.086, "bond_order": 0.63, "charge": -0.86, "hydrogen_bonds_accepted": 1, "angle_from_the_leaving_atom": 75}, {"atoms": "Zr6–Cl10", "group": "Cl", "length_ang": 2.588, "bond_order": 0.57, "charge": -0.62, "hydrogen_bonds_accepted": 0, "angle_from_the_leaving_atom": 79}, {"atoms": "Zr6–O13", "group": "OH", "length_ang": 2.085, "bond_order": 0.62, "charge": -0.85, "hydrogen_bonds_accepted": 1, "angle_from_the_leaving_atom": 89}]}, {"point": "the products' complex", "molecules": "ZrH₉O₆⁺ + ZrH₄O₄Cl⁻", "free_energy_at_25_C_kJ_per_mol": {"ωB97M-V": -87.9, "PBE0-D3(BJ)": -64.4, "r²SCAN-D4": -76.3, "LC-ωPBE-D3(BJ)": -85.9, "ωB97M-V in C-PCM": -128.4}, "energy_without_thermal_terms_by_ωB97M-V_kJ_per_mol": -148.5, "centre": "Zr6", "centre's_charge": 1.72, "centre's_neighbours": [{"atoms": "Zr6–O5", "group": "OH₂(Zr), which leaves", "length_ang": 3.782, "bond_order": 0, "charge": -0.72, "hydrogen_bonds_accepted": 0}, {"atoms": "Zr6–O7", "group": "OH", "length_ang": 2.058, "bond_order": 0.68, "charge": -0.83, "hydrogen_bonds_accepted": 1}, {"atoms": "Zr6–O8", "group": "OH", "length_ang": 2.0, "bond_order": 0.86, "charge": -0.86, "hydrogen_bonds_accepted": 0}, {"atoms": "Zr6–O9", "group": "OH", "length_ang": 2.052, "bond_order": 0.7, "charge": -0.84, "hydrogen_bonds_accepted": 1}, {"atoms": "Zr6–Cl10", "group": "Cl", "length_ang": 2.579, "bond_order": 0.59, "charge": -0.61, "hydrogen_bonds_accepted": 0}, {"atoms": "Zr6–O13", "group": "OH", "length_ang": 2.007, "bond_order": 0.8, "charge": -0.82, "hydrogen_bonds_accepted": 1}]}], "barrier": {"at_25_C_kJ_per_mol": {"ωB97M-V": 50.4, "PBE0-D3(BJ)": 40.9, "r²SCAN-D4": 44.1, "LC-ωPBE-D3(BJ)": 48.6, "ωB97M-V in C-PCM": 60.3}, "range_over_the_methods_kJ_per_mol": 19.4, "that_range_as_percent_of_ωB97M-V's_barrier": 39, "by_ωB97M-V_it_runs": "from intermediate 1 to saddle 2", "its_parts_by_ωB97M-V_kJ_per_mol": {"energy_in_a_vacuum": 78.0, "the_continuum": -26.5, "zero_point_energy": -2.5, "thermal_enthalpy": -2.9, "minus_T_times_entropy": 4.2}, "the_same_rise_by_the_structures'_B3LYP-D4_kJ_per_mol": 46.0}, "rates": [{"celsius": 25, "barrier_by_ωB97M-V_kJ_per_mol": 50.4, "log10_of_the_rate_per_second_with_1_mol_per_L_of_etchant_with_its_parts_together": {"ωB97M-V": 4.0, "PBE0-D3(BJ)": 5.6, "r²SCAN-D4": 5.1, "LC-ωPBE-D3(BJ)": 4.3, "ωB97M-V in C-PCM": 2.2}}, {"celsius": 80, "barrier_by_ωB97M-V_kJ_per_mol": 51.2, "log10_of_the_rate_per_second_with_1_mol_per_L_of_etchant_with_its_parts_together": {"ωB97M-V": 5.3, "PBE0-D3(BJ)": 6.7, "r²SCAN-D4": 6.2, "LC-ωPBE-D3(BJ)": 5.6, "ωB97M-V in C-PCM": 3.8}}], "other_minima": [{"point": "intermediate 2", "what": "an intermediate with the bond whole, and a new group other than water on the metal", "molecules": "Zr₂H₁₃O₁₀Cl", "free_energy_at_25_C_kJ_per_mol": {"ωB97M-V": -122.1, "PBE0-D3(BJ)": -88.6, "r²SCAN-D4": -107.2, "LC-ωPBE-D3(BJ)": -114.4, "ωB97M-V in C-PCM": -176.2}, "energy_without_thermal_terms_by_ωB97M-V_kJ_per_mol": -191.3, "centre": "Zr6", "centre's_charge": 1.6, "centre's_neighbours": [{"atoms": "Zr6–O5", "group": "O(Zr), which leaves", "length_ang": 1.994, "bond_order": 0.84, "charge": -0.82, "hydrogen_bonds_accepted": 0}, {"atoms": "Zr6–O7", "group": "OH", "length_ang": 2.0, "bond_order": 0.87, "charge": -0.85, "hydrogen_bonds_accepted": 0, "angle_from_the_leaving_atom": 101}, {"atoms": "Zr6–O8", "group": "OH₂", "length_ang": 2.311, "bond_order": 0.32, "charge": -0.74, "hydrogen_bonds_accepted": 0, "angle_from_the_leaving_atom": 83}, {"atoms": "Zr6–O9", "group": "OH₂", "length_ang": 2.32, "bond_order": 0.31, "charge": -0.74, "hydrogen_bonds_accepted": 0, "angle_from_the_leaving_atom": 83}, {"atoms": "Zr6–Cl10", "group": "Cl", "length_ang": 2.605, "bond_order": 0.53, "charge": -0.64, "hydrogen_bonds_accepted": 0, "angle_from_the_leaving_atom": 156}, {"atoms": "Zr6–O13", "group": "OH", "length_ang": 1.998, "bond_order": 0.88, "charge": -0.85, "hydrogen_bonds_accepted": 0, "angle_from_the_leaving_atom": 101}]}], "ways_into_side_wells": [{"from": "the reactants' complex", "to": "intermediate 2", "point": "saddle 3", "what": "Between the two ends of its descents, Zr6–Cl10 forms.", "unstable_mode_per_cm": "65i", "that_mode_mostly_changes": ["Zr6–Cl10"], "free_energy_at_25_C_kJ_per_mol": {"ωB97M-V": -87.0, "PBE0-D3(BJ)": -56.4, "r²SCAN-D4": -71.1, "LC-ωPBE-D3(BJ)": -78.2, "ωB97M-V in C-PCM": -122.3}, "energy_without_thermal_terms_by_ωB97M-V_kJ_per_mol": -155.6, "centre": "Zr6", "centre's_charge": 1.71, "centre's_neighbours": [{"atoms": "Zr6–O5", "group": "O(Zr), which leaves", "length_ang": 2.016, "bond_order": 0.76, "charge": -0.82, "hydrogen_bonds_accepted": 0}, {"atoms": "Zr6–O7", "group": "OH", "length_ang": 2.029, "bond_order": 0.76, "charge": -0.91, "hydrogen_bonds_accepted": 0, "angle_from_the_leaving_atom": 133}, {"atoms": "Zr6–O8", "group": "OH", "length_ang": 2.008, "bond_order": 0.85, "charge": -0.87, "hydrogen_bonds_accepted": 0, "angle_from_the_leaving_atom": 111}, {"atoms": "Zr6–O9", "group": "OH₂", "length_ang": 2.376, "bond_order": 0.27, "charge": -0.73, "hydrogen_bonds_accepted": 0, "angle_from_the_leaving_atom": 81}, {"atoms": "Zr6–Cl10", "group": "Cl", "length_ang": 3.259, "bond_order": 0.15, "charge": -0.71, "hydrogen_bonds_accepted": 2, "angle_from_the_leaving_atom": 77}, {"atoms": "Zr6–O13", "group": "OH", "length_ang": 2.024, "bond_order": 0.81, "charge": -0.89, "hydrogen_bonds_accepted": 0, "angle_from_the_leaving_atom": 100}]}], "net_reaction": {"about": "That bond's reaction with the neutral reagent, between separate molecules in the continuum with no explicit water, each at 1 mol/L but for water, which is pure. Against eight measured equilibria, ωB97M-V's net reactions are 28 kJ/mol (109%) too favourable for the four in which HF replaces a borate's OH, and 6 (47%) off on average for the rest.", "smiles": "Cl + [OH][Zr]([OH])([OH])[O][Zr]([OH])([OH])[OH] >> [OH][Zr]([OH])([OH])[Cl] + [OH][Zr]([OH])([OH])[OH]", "free_energy_at_25_C_kJ_per_mol": {"ωB97M-V": -37.3, "PBE0-D3(BJ)": -38.6, "r²SCAN-D4": -36.4, "LC-ωPBE-D3(BJ)": -35.2, "CCSD(T)": -31.0, "ωB97M-V in C-PCM": -39.5}, "energy_without_thermal_terms_by_ωB97M-V_kJ_per_mol": -23.3}, "other_saddles_or_held_points": {"about": "These are the structures' own B3LYP-D4 energies, with no thermal terms, above the reactants' complex. None is on the paths above.", "list": [{"between": ["the products' complex", "an intermediate with the bond whole, and a new group other than water on the metal"], "is_a_saddle": true, "energy_kJ_per_mol": 45.7, "changing_bonds_ang": ["O–Zr 2.83"]}, {"between": ["intermediate 1", "an intermediate with the bond whole, and a new group other than water on the metal"], "is_a_saddle": true, "energy_kJ_per_mol": 57.2, "changing_bonds_ang": ["O–H 1.29", "O–H 1.52", "O–H 1.15", "O–H 1.04"]}, {"between": ["the reactants' complex", "an intermediate with the bond whole, and a new group other than water on the metal"], "is_a_saddle": true, "energy_kJ_per_mol": 58.4, "changing_bonds_ang": ["Zr–Cl 3.27"]}]}, "starts_in_the_search": 10215, "series": ["M(OH)₃–OM(OH)₃, in which what changes is the element M", "Zr(OH)₃–OZr(OH)₃ with each etchant"], "structures_ang": {"the separate cluster": ["O -2.193 0.197 0.410", "Zr -0.830 1.626 0.613", "O -0.705 2.315 2.484", "O -1.152 3.175 -0.607", "O 0.803 0.642 0.095", "Zr 1.154 -1.198 -0.498", "O -0.678 -2.026 -0.481", "O 2.355 -2.143 0.782", "O 2.017 -1.304 -2.283", "H -1.859 -0.671 0.086", "H -0.730 1.782 3.292", "H -1.416 3.128 -1.537", "H -1.011 -2.685 -1.108", "H 2.250 -2.194 1.743", "H 1.997 -0.644 -2.992"], "the reactants' complex": ["O 1.571 -3.187 -0.356", "Zr 0.233 -1.788 -0.828", "O 1.849 -0.164 -0.603", "O -1.198 -2.966 -1.550", "O -0.451 -1.244 0.950", "Zr -0.700 0.455 1.924", "O -1.532 -0.134 3.646", "O 1.238 1.025 1.676", "O -0.810 2.591 2.932", "Cl 1.516 1.546 -3.236", "O 1.117 -1.539 -2.989", "O -0.907 0.070 -1.668", "O -1.937 1.220 0.499", "H 2.458 -3.152 0.026", "H 1.724 0.364 0.242", "H -2.020 -2.826 -2.039", "H -1.444 0.278 4.517", "H 1.634 1.848 1.996", "H -1.657 2.864 3.322", "H 1.900 0.493 -1.337", "H -1.344 0.603 -0.941", "H 1.300 -0.604 -3.266", "H 0.575 -1.927 -3.695", "H -0.495 3.356 2.422", "H -0.338 0.693 -2.172", "H -2.283 2.124 0.526"], "saddle 1": ["O 1.318 -2.275 0.224", "Zr -0.668 -1.836 0.074", "O -2.556 -0.614 -0.448", "O -1.341 -3.229 -1.149", "O -0.288 0.084 1.063", "Zr 0.922 1.806 0.708", "O 1.634 2.706 -0.931", "O 2.179 2.240 2.184", "O 2.402 0.107 0.225", "Cl -1.494 2.079 -1.577", "O -1.401 -2.576 1.772", "O 0.042 -0.601 -1.799", "O -0.500 3.046 1.388", "H 1.759 -2.920 -0.349", "H -2.375 0.305 -0.777", "H -1.727 -3.429 -2.010", "H 1.066 2.806 -1.711", "H 1.951 2.862 2.892", "H 3.043 0.219 -0.493", "H -3.171 -1.014 -1.083", "H -0.390 0.285 -1.893", "H -0.946 0.263 1.755", "H -1.262 -2.265 2.678", "H 2.096 -0.853 0.216", "H 0.997 -0.425 -1.818", "H -1.291 3.231 0.859"], "intermediate 1": ["O -0.998 -1.536 -1.234", "Zr -0.920 -1.639 1.053", "O -2.246 0.241 0.862", "O 0.261 -3.253 0.835", "O 0.619 -0.123 0.701", "Zr 0.910 1.599 -0.590", "O 2.984 0.537 -0.919", "O 1.728 3.117 -1.570", "O 0.339 0.455 -2.199", "Cl 2.010 2.509 1.581", "O -2.707 -2.564 1.025", "O -0.663 -1.410 3.026", "O -0.951 2.263 -0.179", "H -1.883 -1.558 -1.627", "H -3.120 0.134 0.458", "H 0.422 -3.734 0.012", "H 3.799 1.059 -0.840", "H 2.440 3.761 -1.479", "H -0.495 -0.776 -1.681", "H -1.837 1.069 0.463", "H 3.142 -0.284 -0.425", "H 1.191 -0.081 1.483", "H -3.596 -2.209 0.889", "H 0.981 0.157 -2.860", "H -0.054 -0.865 3.540", "H -1.353 3.131 -0.323"], "saddle 2": ["O -1.470 0.587 0.821", "Zr 0.358 -0.321 1.756", "O -1.370 -1.547 2.751", "O 0.245 0.760 3.406", "O 1.415 0.879 0.544", "Zr 0.486 0.921 -2.480", "O 0.377 0.991 -4.457", "O 2.220 0.050 -1.997", "O -1.098 1.756 -1.410", "Cl 1.483 3.295 -2.224", "O 1.760 -1.633 2.308", "O -0.139 -1.832 0.154", "O -0.547 -0.863 -2.167", "H -1.364 1.062 -0.087", "H -1.350 -1.645 3.717", "H -0.361 1.089 4.081", "H -0.271 1.474 -4.989", "H 2.375 0.111 -1.035", "H -2.306 0.097 0.805", "H -1.564 -2.428 2.391", "H -0.317 -1.472 -0.795", "H 1.447 1.846 0.551", "H 2.088 -2.431 1.873", "H -1.054 2.711 -1.251", "H 0.457 -2.591 0.069", "H -1.502 -0.864 -2.333"], "the products' complex": ["O -1.407 -1.149 -0.476", "Zr -2.135 0.834 0.310", "O -0.475 1.553 -1.043", "O -3.488 -0.293 1.254", "O -0.403 0.432 1.736", "Zr 2.497 -0.880 -0.307", "O 0.931 -1.575 -1.448", "O 3.788 -2.177 -1.116", "O 2.041 1.006 -0.975", "Cl 4.510 0.254 0.839", "O -3.243 1.394 -1.277", "O -2.311 2.495 1.412", "O 1.549 -1.291 1.413", "H -1.659 -1.954 0.001", "H 0.522 1.349 -0.997", "H -3.754 -1.208 1.090", "H 0.317 -0.264 1.649", "H 4.748 -2.071 -1.173", "H -0.484 -1.315 -0.882", "H -0.694 1.690 -1.977", "H 0.942 -1.596 -2.416", "H -0.040 1.155 2.269", "H -4.166 1.133 -1.403", "H 2.615 1.759 -0.770", "H -1.882 2.732 2.245", "H 1.680 -2.015 2.042"], "intermediate 2": ["O 0.009 3.079 0.827", "Zr -0.474 1.289 0.015", "O -2.049 2.635 -1.155", "O 0.664 1.268 -1.703", "O 0.766 0.059 0.928", "Zr 1.624 -1.726 0.703", "O 3.524 -1.288 1.150", "O -0.441 -2.318 -0.148", "O 1.991 -0.962 -1.456", "Cl 2.194 -3.965 -0.500", "O -2.039 1.360 1.753", "O -1.820 -0.172 -0.596", "O 1.163 -2.585 2.447", "H -0.561 3.787 1.156", "H -1.791 3.537 -1.405", "H 0.354 1.585 -2.563", "H 4.234 -0.859 0.654", "H -1.063 -1.546 -0.367", "H 1.495 -0.110 -1.681", "H -2.486 2.256 -1.935", "H -0.496 -2.959 -0.871", "H -1.804 1.831 2.569", "H -2.481 0.540 2.026", "H 1.895 -1.564 -2.209", "H -2.774 -0.183 -0.442", "H 0.362 -2.989 2.805"], "saddle 3": ["O 1.571 -1.874 0.356", "Zr -0.413 -1.454 0.292", "O -2.441 -0.652 -0.462", "O -0.904 -3.125 -1.250", "O -0.293 0.265 1.174", "Zr 0.636 2.048 1.032", "O 1.446 3.070 -0.522", "O 1.698 2.430 2.693", "O 2.489 0.628 0.591", "Cl -1.482 2.123 -1.444", "O -1.217 -2.661 1.651", "O 0.136 -0.490 -1.769", "O -0.869 3.269 1.616", "H 2.283 -0.340 0.466", "H -2.363 0.284 -0.782", "H -0.980 -2.926 -2.198", "H 0.934 3.143 -1.342", "H 1.341 3.001 3.389", "H 3.070 0.887 -0.140", "H -2.897 -1.143 -1.166", "H -0.289 0.401 -1.863", "H -1.582 -3.790 -1.051", "H -1.398 -3.610 1.682", "H 2.049 -2.579 -0.104", "H 1.090 -0.339 -1.870", "H -1.616 3.433 1.022"]}, "run_times": ["search by a learned potential (OrbMol-v2) plus a model of solvation (26 atoms): 1,271 s on 32 vCPUs (Intel Xeon).", "convergence of saddles, with the descents to their ends, by B3LYP-D4 in C-PCM water, in PySCF, 8 runs (26 atoms): 691 to 2,170 s each on 16 vCPUs (AMD EPYC, Intel Xeon).", "relaxation of the lowest candidates by B3LYP-D4 in C-PCM water, in PySCF, 4 runs (26 atoms): 610 to 879 s each on 16 vCPUs (AMD EPYC).", "search by a learned potential (OrbMol-v2) plus a model of solvation, 7 runs (11 to 26 atoms): 124 to 1,260 s each on 16 vCPUs (AMD EPYC, Intel Xeon).", "vibrations by B3LYP-D4 in C-PCM water, in PySCF, 8 runs (26 atoms): 750 to 1,154 s each on 32 vCPUs (AMD EPYC, Intel Xeon).", "def2-TZVPD single points in PySCF, in four functionals in SMD water, and in ωB97M-V also in C-PCM and a vacuum, 11 runs (26 atoms): 800 to 1,530 s each on 8 vCPUs (AMD EPYC, Intel Xeon).", "relaxation of the lowest candidates by B3LYP-D4 in C-PCM water, in PySCF (15 atoms): 233 s on 8 vCPUs (AMD EPYC).", "vibrations by B3LYP-D4 in C-PCM water, in PySCF (15 atoms): 340 s on 16 vCPUs (AMD EPYC).", "relaxation of the lowest candidates by B3LYP-D4 in C-PCM water, in PySCF, 4 runs (2 to 11 atoms): 16 to 324 s each on 4 vCPUs (AMD EPYC).", "vibrations by B3LYP-D4 in C-PCM water, in PySCF, 4 runs (2 to 11 atoms): 7 to 170 s each on 4 vCPUs (AMD EPYC).", "search by a learned potential (OrbMol-v2) plus a model of solvation, 3 runs (2 to 9 atoms): 9 to 228 s each on 4 vCPUs (AMD EPYC).", "def2-TZVPD single points in PySCF, in four functionals in SMD water, and in ωB97M-V also in C-PCM and a vacuum, 5 runs (2 to 15 atoms): 9 to 511 s each on 4 vCPUs (AMD EPYC)."]}